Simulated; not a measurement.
{"formula": "ScNi5", "space_group": "F-43m", "property": "magnetic moments under pressure", "method": {"name": "r²SCAN, from cells of slightly less and more volume with the shape and atoms relaxed, at 0 K", "program": "dft", "known_error": "In our tests of r²SCAN on three strongly magnetic metals, the net moment's fall with pressure was within 12% of the measured one in two of them, but three times too small in YFe₂, and in 29 crystals whose d ln m/d ln V was 1 or more, another meta-GGA found no magnetic order in half, and typically differed by a factor of two in the rest."}, "notes": ["The remaining notes are on the crystal's structure and ground state.", "r²SCAN can give a metal moments that are too large, or that the real one lacks, and can choose the wrong order."], "caution": "The crystal's structure or ground state is in some doubt; see the notes after the results.", "values": {"log_moment_slope_with_log_volume": 1.09, "hydrostatic_bulk_modulus_GPa": 174}, "structure": {"cell": {"a": 6.636}, "sites": [["Sc", "4a", 0, 0, 0], ["Ni", "4c", 0.25, 0.25, 0.25], ["Ni", "16e", 0.6238, 0.6238, 0.6238]], "relaxed_in": "r²SCAN", "starting_structure": "a calculated one from the Alexandria database"}, "ground_state": {"method": "r²SCAN", "program": "dft", "energy_above_hull_meV_per_atom": 41, "magnetic_order": "ferromagnetic"}, "notes_on_the_results": {"notes": ["With 2% less and more volume (steps of 0.02 in ln V), and the shape and atoms relaxed, in the same magnetic order, the pressure changes by +3.64 and −3.32 GPa, which is a bulk modulus of 174 GPa.", "The integral of the spin density's size, which is 0.54 μB per atom, changes by −2.21% when squeezed and by +2.16% when stretched, so d ln m/d ln V is 1.09. The net moment changes by −0.029 and +0.028 μB per formula unit.", "The remaining notes are on the crystal's structure and ground state.", "Another structure of this formula, a measured one (COD 1523295) in space group P6/mmm, lies 28 meV per atom below the crystal."]}, "run_times": {"this_property": ["r²SCAN relaxation in a fixed cell, 3 runs (6 atoms, 11×11×11 k-mesh, spin-polarised): from 11 s (1 step) to 17 s (3 steps) on 16 vCPUs (Intel Xeon), summing to 45 s."]}}